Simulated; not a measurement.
{"formula": "WFeSi", "space_group": "Pnma", "property": "electric field gradients and quadrupole couplings", "method": {"name": "r²SCAN", "program": "dft", "known_error": "In our tests on 74 crystals, none a known magnet or with a U, 83 quadrupole couplings lay typically 10% from the measured ones, but small ones can be far off, and in four salts with nearly degenerate d orbitals Fe's Mössbauer splittings were mostly 1.6 to 3 times too large."}, "notes": ["The gradients are for atoms at rest. Vzz is the tensor's principal value of largest size.", "Spin–orbit coupling is left out, which can move the gradients at and beside W. In our tests it moved some heavy elements' by next to nothing, and Bi's in Bi₂Se₃ by over half.", "We haven't compared a gradient at W with measurement, so the known error doesn't cover it.", "The gradients are those of the magnetic state, whose order, uneven filling of the orbitals or slight distortion can give a site a gradient or an asymmetry that the structure's symmetry forbids. Where it makes a site's atoms differ, the largest is given.", "The remaining notes are on the crystal's structure and ground state.", "r²SCAN puts the magnetic metals Cr, Fe and Co too low in energy beside many of their compounds, so one that has been made can seem unstable, most of all where that element is among its competing phases.", "r²SCAN can give a metal moments that are too large, or that the real one lacks, and can choose the wrong order."], "caution": "Some of these results are doubtful; see the notes after them.", "values": {"sites": {"W": {"Vzz_1e21_V_per_m2": -6.77, "asymmetry": 0.32}, "Fe": {"Vzz_1e21_V_per_m2": 0.94, "asymmetry": 0.87, "Vzz_axis": "along b"}, "Si": {"Vzz_1e21_V_per_m2": 0.67, "asymmetry": 0.35}}}, "structure": {"cell": {"a": 6.239, "b": 3.398, "c": 7.278}, "sites": [["W", "4c", 0.0315, 0.25, 0.1635], ["Fe", "4c", 0.1389, 0.25, 0.5625], ["Si", "4c", 0.2679, 0.25, 0.8658]], "relaxed_in": "r²SCAN", "starting_structure": "a calculated one from the Open Quantum Materials Database"}, "ground_state": {"method": "r²SCAN", "program": "dft", "energy_above_hull_meV_per_atom": 94, "magnetic_order": "antiferromagnetic"}, "notes_on_the_results": {"notes": ["By Löwdin's projections, Fe's d orbitals hold 6.88 electrons, and dxy + dx²−y² − (dxz + dyz)/2 − dz² is +0.03, with z along the axis of Vzz. These counts move charge from anions to cations, so they compare only between sites with like neighbours, and to about 0.03 electron. A positive imbalance makes Vzz more positive, but uneven p orbitals, which aren't counted, often outweigh it.", "At W and Si, a coarser mesh of k-points may change the gradient by up to a quarter, or by 0.04 × 10²¹ V/m² where it is small.", "Where the asymmetry is near 1, Vzz's sign and axis say little.", "The remaining notes are on the crystal's structure and ground state.", "The crystal lies 94 meV per atom above another structure of this formula, one from our own calculations in space group Cmcm."]}, "run_times": {"this_property": ["r²SCAN single point with electric field gradients, 2 runs (12 atoms, spin-polarised): 59 s (600 k-points) and 2.0 min (1,232 k-points) on 16 vCPUs (AMD EPYC).", "r²SCAN single point (12 atoms, 600 k-points, spin-polarised): 73 s on 16 vCPUs (AMD EPYC).", "Together these used 67 vCPU-minutes."]}}